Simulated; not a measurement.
{"formula": "Cs3Rb3MgCl8", "space_group": "R-3m", "property": "spin–orbit splittings at the band edges", "method": {"name": "r²SCAN with spin–orbit coupling", "program": "dft", "known_error": "In our tests on 11 semiconductors with no atom heavier than tellurium, r²SCAN's split-off energies were typically 5% under the measured ones (in Carrier and Wei, arXiv:cond-mat/0403409), while its gaps are usually too narrow, and its spin splittings have had only one test against measurement (Sakano et al., arXiv:1205.3005)."}, "notes": ["The bands, and so the gap, were made self-consistent with spin–orbit coupling, with no atom moved.", "The crystal has an inversion, which with time reversal keeps every level twofold, so no band's spins are split.", "Coordinates of k are in the reciprocal axes of the conventional cell.", "The remaining notes are on the crystal's structure and ground state.", "The gap of a halide in r²SCAN+rVV10 is typically 25 to 35% too narrow, by our tests."], "values": {"r²SCAN_gap_without_the_coupling_eV": 5.06, "r²SCAN_gap_with_the_coupling_eV": 5.04, "valence_top_at": "zone-boundary point k = (0, 0.5, 1)", "conduction_bottom_at": "Γ", "valence_spin_splitting_meV": 0, "valence_spin_splitting_coefficient_α_eV_Å": 0, "conduction_spin_splitting_meV": 0, "conduction_spin_splitting_coefficient_α_eV_Å": 0}, "structure": {"cell": {"a": 9.154, "c": 23.53}, "sites": [["Cs", "9d", 0.5, 0, 0.5], ["Rb", "9e", 0.5, 0, 0], ["Mg", "3a", 0, 0, 0], ["Cl", "6c", 0, 0, 0.256], ["Cl", "18h", 0.1329, 0.8671, 0.0625]], "relaxed_in": "r²SCAN+rVV10", "starting_structure": "a calculated one from the Alexandria database"}, "ground_state": {"method": "r²SCAN+rVV10", "program": "dft", "energy_above_hull_meV_per_atom": 60, "magnetic_order": "none"}, "notes_on_the_results": {"notes": ["Without the coupling, neither edge is a threefold level that lies clear of the other bands, so no split-off energy is given."]}, "run_times": {"this_property": ["r²SCAN single point, 2 runs (15 atoms): 11 s (16 k-points) and 18 s (4×4×4 k-mesh) on 4 vCPUs (Intel Xeon).", "r²SCAN single point with band energies (15 atoms, 16 k-points, bands at 30 k-points): 12 s on 16 vCPUs (Intel Xeon).", "r²SCAN single point with band energies (15 atoms, 16 k-points, bands at 20 k-points): 19 s on 4 vCPUs (Intel Xeon).", "r²SCAN+SOC single point with band energies (15 atoms, 16 k-points, with a search for the band edges over many further k-points): 13 s on 16 vCPUs (Intel Xeon).", "Together these used 9.9 vCPU-minutes."]}}